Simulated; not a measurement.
{"formula": "ZnScInS4", "space_group": "Imma", "property": "lattice thermal conductivity", "of": {"temperature_K": 600}, "method": {"name": "the phonons' Boltzmann equation with three-phonon, four-phonon and isotope scattering, and wave-like tunnelling between branches, on forces from r²SCAN", "program": "The DFT code, phono3py 4.13 and FourPhonon 1.3, with our own scripts for the force constants", "known_error": "In our test of r²SCAN near 300 K on 7 crystals with such strongly damped phonons, it was typically a factor of 1.4 from the measured value, and mostly too low."}, "notes": ["The crystal is taken as perfectly ordered, and any mixing of its elements on one kind of site, as in a solid solution, would usually lower the conductivity, and greatly if their masses differ widely.", "The conductivity is a mean over directions, for the perfect lattice as it is at 0 K, whether or not that survives to this temperature.", "The force constants were fitted to the forces in 100 randomly displaced supercells, with Born charges found by perturbation theory with r²SCAN.", "The strongest bonds set the cubic forces' share, which says little of a loosely held atom.", "The carriers' medians are weighted by the heat that each mode carries, and that of the free path needn't be the product of the other two. These medians follow whichever modes still carry the heat, so more scattering can raise them.", "Branches are counted from the lowest at each wavevector.", "The phonons' mesh has 490 wavevectors, and a listed mode's share of the heat is that of all its equivalent wavevectors together. The modes nearest Γ also stand for the longer waves that the mesh misses, so their shares, and those of the lowest frequencies, depend on the mesh.", "Tunnelling between branches is in the conductivity, and is left out of the shares of the heat and of the medians.", "An element's sites are numbered in the order in which the structure lists them.", "Wavevectors q are in the reciprocal axes of the conventional cell.", "The remaining notes are on the crystal's structure and ground state.", "The gap in r²SCAN is typically 20 to 30% too narrow, by our tests."], "caution": "Some of these results are doubtful; see the notes after them.", "values": {"conductivity_W_per_m_K": 2.7, "conductivity_by_axis_W_per_m_K": {"a": 2.9, "b": 2.5, "c": 2.6}, "isotopically_pure_conductivity_W_per_m_K": 2.7, "conductivity_in_100_nm_grains_W_per_m_K": 1.7, "conductivity_by_axis_within_one_100_nm_grain_W_per_m_K": {"a": 2.0, "b": 1.6, "c": 1.6}, "frequency_below_which_heat_is_carried_in_100_nm_grains_cm-1": {"50%": 50, "90%": 172}, "percent_of_heat_by_the_lowest_three_branches_in_100_nm_grains": 67, "lattice_thermal_diffusivity_mm2_per_s": 1.4, "isochoric_heat_capacity_MJ_per_m3_K": 1.91, "heat_carriers": {"median_free_path_nm": 59, "median_speed_km_per_s": 2.8, "median_lifetime_ps": 17, "percent_of_heat_capacity_that_carries_half_the_heat": 0.28}, "frequency_below_which_heat_is_carried_cm-1": {"50%": 37, "90%": 125}, "percent_of_heat_by_frequency_cm-1": {"0 to 20": 7, "20 to 40": 48, "40 to 60": 22, "60 to 80": 7, "80 to 100": 3, "100 to 120": 2, "120 to 140": 2, "140 to 160": 2, "160 to 180": 1, "180 to 200": 1, "over 200": 4}, "percent_of_heat_by_branch": {"1": 25, "2": 38, "3": 16, "4": 1, "5": 4, "6": 1, "7 to 42": 14}, "modes_that_carry_the_most_heat": [{"branch": 2, "at": "q = (0, 0, 1/5)", "equivalent_wavevectors": 2, "frequency_cm-1": 21, "speed_km_per_s": 3.1, "lifetime_ps": 110, "percent_of_heat": 4.9}, {"branch": 2, "at": "q = (0, 1/7, 0)", "equivalent_wavevectors": 2, "frequency_cm-1": 21, "speed_km_per_s": 3.2, "lifetime_ps": 96, "percent_of_heat": 4.4}, {"branch": 1, "at": "q = (0, 0, 1/5)", "equivalent_wavevectors": 2, "frequency_cm-1": 20, "speed_km_per_s": 3.1, "lifetime_ps": 100, "percent_of_heat": 4.2}, {"branch": 3, "at": "q = (1/7, 0, 0)", "equivalent_wavevectors": 2, "frequency_cm-1": 36, "speed_km_per_s": 5.4, "lifetime_ps": 31, "percent_of_heat": 4.1}, {"branch": 2, "at": "q = (1/7, 0, 0)", "equivalent_wavevectors": 2, "frequency_cm-1": 20, "speed_km_per_s": 3.1, "lifetime_ps": 93, "percent_of_heat": 4.1}, {"branch": 2, "at": "q = (1/7, 1/7, 1/5)", "equivalent_wavevectors": 8, "frequency_cm-1": 35, "speed_km_per_s": 3.0, "lifetime_ps": 29, "percent_of_heat": 3.6}, {"branch": 2, "at": "q = (1/7, 1/7, 0)", "equivalent_wavevectors": 4, "frequency_cm-1": 30, "speed_km_per_s": 3.0, "lifetime_ps": 48, "percent_of_heat": 3.5}, {"branch": 3, "at": "q = (0, 1/7, 0)", "equivalent_wavevectors": 2, "frequency_cm-1": 37, "speed_km_per_s": 5.6, "lifetime_ps": 22, "percent_of_heat": 3.1}], "heat_capacity_weighted_anharmonic_linewidth_percent_of_frequency": 5.1, "cubic_forces_at_classical_thermal_displacements_percent_of_harmonic": 28, "four_phonon_percent_of_heat_carrying_phonons_scattering": 14, "tunnelling_percent_of_conductivity": 14}, "structure": {"cell": {"a": 7.419, "b": 7.496, "c": 10.636}, "sites": [["Zn", "4e", 0, 0.25, 0.6273], ["Sc", "4c", 0.25, 0.25, 0.25], ["In", "4a", 0, 0, 0], ["S", "8h", 0, 0.0109, 0.2492], ["S", "8i", 0.2438, 0.25, 0.0062]], "relaxed_in": "r²SCAN", "starting_structure": "a calculated one from the Alexandria database"}, "ground_state": {"method": "r²SCAN", "program": "dft", "energy_above_hull_meV_per_atom": 20, "magnetic_order": "none"}, "notes_on_the_results": {"notes": ["The conductivity would be 14% higher without four-phonon scattering, and unchanged in the relaxation-time approximation.", "Our own correction for the longest sound waves, which phono3py's mesh samples poorly, gives 18% of the conductivity.", "The grains' walls are taken to scatter every phonon. The conductivity in grains includes 0.37 W/(m K) of tunnelling, which was calculated again with the walls' scattering added to the modes' widths. The values by axis within one grain include tunnelling.", "Tunnelling isn't calculated again for the mean values without four-phonon scattering and with one isotope of each element, but is held at 0.36 W/(m K).", "By the fitted force constants, the lowest optical mode at Γ is 55 cm⁻¹, with 76% of its kinetic energy on In and 15% on S (14% on S1); and the lowest mode of the waves that double the cell, at q = (1/2, 0, 1/2), is 51 cm⁻¹, with 77% of its kinetic energy on In and 18% on S (16% on S2). A mode can be low because its atoms are heavy, so these shares needn't show which atom is held most loosely.", "At 600 K its phonons are strongly damped. Heat then also shifts their frequencies, which is left out, and can change the value by a third or more.", "A separate calculation of its harmonic spectrum, by frozen waves, found no imaginary mode at its own wavevectors."]}, "run_times": {"this_property": ["Drawing of randomly displaced supercells: 2 s on 4 vCPUs (Intel Xeon).", "r²SCAN single point, 104 runs: from 8 s (42 atoms, 9 k-points) to 27 s (70 atoms, 12 k-points) on 16 vCPUs (AMD EPYC), summing to 24 min.", "r²SCAN DFPT permittivity and Born charges with their ground state (14 atoms, 48 k-points, 5×5×5 k-mesh for the density and further k-points of its own for the field's response): 45 s on 16 vCPUs (AMD EPYC).", "phono3py and FourPhonon, phonon Boltzmann transport with three-phonon scattering and randomly sampled four-phonon processes, after a fit of force constants to given forces (14 atoms, 490 three-phonon q-points): 2.8 min on 16 vCPUs (Intel Xeon).", "Together these used 7.5 vCPU-hours."]}}